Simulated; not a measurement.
{"formula": "Cs2TlCrI6", "space_group": "Fm-3m", "property": "relaxed structure and formation energy", "method": {"name": "r²SCAN+U+rVV10 (U = 1 eV on Cr)", "program": "our DFT code", "known_error": "On oxides and halides with a U in our tests, it missed measured formation enthalpies by 0.03 eV per atom and volumes by 2% on average. Its competing phases and elements may have used any of our builds. Put on one zero, their energies agreed within 0.13 meV per atom in nine of ten, but about one magnetic run in fifty ended in another state."}, "notes": ["A learned potential took the relaxation's first steps, and DFT finished it. No distortion of lower symmetry was looked for, except any that an order of spins or orbitals brings, so the crystal may be unstable against one.", "The values with spin–orbit coupling rest on a further run, with no atom moved and the spins started along c. All the others leave it out. In our tests on six compounds, our DFT code and VASP differed by 0.01 eV per atom on average in the coupling's effect on the formation energy.", "The hull is built from a list of measured and predicted phases of these elements, in the same method. Most of those were relaxed by a learned potential and then loosely by DFT, which in a few left the potential's cell as it was.", "The energies of the metals with a U, and of O₂, F₂ and Cl₂, each have a shift that is fitted to measured formation enthalpies.", "The formation energy is relative to bcc Cs, hcp Tl, Cr's fitted energy and solid I₂.", "Our list of phases has no other structure of this formula, so none was compared.", "Its gap is called direct or indirect in the zone of the magnetic cell, which is twice as large as the crystal's primitive cell and folds its bands.", "In our tests on five chlorides and bromides, the gap in r²SCAN with a U was up to 1.5 eV too narrow.", "With spin–orbit coupling a gap in r²SCAN+U+rVV10 is usually too narrow, so it needn't be nearer the real one than the gap without.", "r²SCAN+U+rVV10 can choose the wrong magnetic order, or give one to a crystal that really has none."], "caution": "Some of these results are doubtful; see the notes after them.", "values": {"formation_energy_eV_per_atom": -1.077, "energy_above_hull_meV_per_atom": 33, "band_gap_eV": 1.43, "gap_is_direct": false, "least_direct_gap_eV": 1.44, "density_g_per_cm3": 4.98, "volume_Å3_per_atom": 42.84, "magnetic_order": "antiferromagnetic", "kind_of_order_is_decided_in_this_method": true, "net_moment_μB_per_formula_unit": 0.0, "formation_energy_with_spin_orbit_eV_per_atom": -1.053, "band_gap_with_spin_orbit_eV": 1.18, "dimensions_of_bonding": 3, "is_polar": false, "nearest_neighbours_Å": {"Cr–I": 2.75, "Tl–I": 3.23, "Cs–I": 4.24}, "neighbours": {"Cs": "12 I at 4.24 Å [CsI₁₂ cuboctahedron]", "Tl": "6 I at 3.23 Å [TlI₆ octahedron]", "Cr": "6 I at 2.75 Å [CrI₆ octahedron]", "I": "1 Cr at 2.75 Å, 1 Tl at 3.23 Å (Cr–I–Tl 180°) and 4 Cs at 4.24 Å"}, "lowest_mixture_of_other_formulas": [{"formula": "Cs3Cr2I9", "space_group": "P6_3/mmc", "share_of_atoms": 0.7, "formation_energy_eV_per_atom": -1.122, "structure_is_from": "the Materials Project"}, {"formula": "TlI", "space_group": "Cmcm", "share_of_atoms": 0.2, "formation_energy_eV_per_atom": -0.724, "structure_is_from": "the Materials Project"}, {"formula": "CsI", "space_group": "Pm-3m", "share_of_atoms": 0.1, "formation_energy_eV_per_atom": -1.802, "structure_is_from": "the Materials Project"}], "energy_above_that_mixture_meV_per_atom": 33}, "structure": {"cell": {"a": 11.967}, "sites": [["Cs", "8c", 0.25, 0.25, 0.25], ["Tl", "4a", 0, 0, 0], ["Cr", "4b", 0.5, 0.5, 0.5], ["I", "24e", 0.2698, 0, 0]], "relaxed_in": "r²SCAN+U+rVV10 (U = 1 eV on Cr)", "before_relaxation": {"source": "a calculated one from the Alexandria database", "space_group": "Fm-3m", "cell": {"a": 12.212}, "sites": [["Cs", "8c", 0.25, 0.25, 0.25], ["Tl", "4a", 0, 0, 0], ["Cr", "4b", 0.5, 0.5, 0.5], ["I", "24e", 0.2737, 0, 0]]}}, "notes_on_the_results": {"notes": ["Through its 6 I, Tl shares corners with 6 Cr. Through its 6 I, Cr shares corners with 6 Tl. That count leaves out Cs.", "In its magnetic order, a distortion strains the crystal by up to 0.2%, which is averaged out in the structure that is given.", "Occupations of the d shells' natural orbitals, out of 1 for each spin, with U = 1 eV on Cr: Cr, majority 0.99 × 3, 0.54 × 2 and minority 0.23 × 2, 0.06 × 3.", "Its band edges weren't searched for again with spin–orbit coupling, so its gap with that may be too wide."]}, "run_times": {"relaxation_and_ground_state": ["The learned potential PET-OMat, first guess at the structure, which DFT may not use (10 atoms): 8 s on 4 vCPUs (AMD EPYC).", "Our DFT code, r²SCAN+U+rVV10 single point, 5 runs (spin-polarised): from 12 s (10 atoms, 3×3×3 k-mesh, light settings) to 40 s (20 atoms, 16 k-points, light settings) on 4 vCPUs (Intel Xeon), summing to 1.8 min.", "Our DFT code, r²SCAN+U+rVV10 relaxation (10 atoms, 3×3×3 k-mesh, spin-polarised, 5 steps): 38 s on 4 vCPUs (Intel Xeon).", "Our DFT code, r²SCAN+U+rVV10 relaxation, 3 runs (spin-polarised): from 7 s (10 atoms, 5×5×5 k-mesh, 2 steps) to 30 s (20 atoms, 49 k-points, 3 steps) on 16 vCPUs (Intel Xeon), summing to 59 s.", "Our DFT code, r²SCAN+U+rVV10 relaxation, 2 runs (20 atoms, spin-polarised): 3.5 min (49 k-points, 3 steps) and 5.3 min (16 k-points, 6 steps) on 16 vCPUs (Intel Xeon).", "Our DFT code, r²SCAN+U+rVV10 single point (20 atoms, 49 k-points, spin-polarised): 1.9 min on 16 vCPUs (Intel Xeon).", "Our DFT code, r²SCAN+U+rVV10 single point with band energies, 3 runs (20 atoms, spin-polarised): from 21 s (16 k-points, bands at 8 k-points) to 40 s (49 k-points, bands at 21 k-points) on 16 vCPUs, summing to 99 s.", "Our DFT code, r²SCAN+U+rVV10+SOC single point with band energies (20 atoms, 16 k-points, bands at 8 k-points): 2.1 min on 16 vCPUs (Intel Xeon).", "Together these used 4.3 vCPU-hours."]}}